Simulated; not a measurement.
{"material": "amorphous Si₅₈Sr₃₅Ba₇ oxide", "nominal_atomic_percent": {"Ba": 2.71, "O": 61.24, "Si": 22.48, "Sr": 13.57}, "how_its_cells_were_made": "The learned potential PET-MAD-S 1.6 cooled 6 melts of about 99 atoms (starting temperature 3700 to 4300 K) at 82 to 95 K/ps, with its pressure corrected to DFT's, to 45% of their starting temperature, and then to 300 K in a few ps. VASP, in r²SCAN+rVV10 without spin, then relaxed each glass's atoms and volume at 0 K. Springs kept the hot anions from pairing. So fast a quench leaves more disorder than a real glass has, and the composition may really crystallise or unmix.", "cell": "Number 6 of 6. One cell's values scatter about the glass's.", "atoms_in_the_cell": {"Ba": 2, "O": 62, "Si": 23, "Sr": 14}, "structure": {"method": "A learned potential's quench, last relaxed in r²SCAN+rVV10 by our DFT code.", "cubic_cell_side_angstrom": 11.417, "positions_angstrom": {"Ba": [[4.59, 3.56, 0.93], [3.15, 0.5, 8.42]], "O": [[1.61, 2.47, 0.65], [7.85, 2.93, 4.02], [10.69, 7.89, 7.79], [8.45, 7.77, 5.09], [6.16, 8.44, 3.59], [2.54, 11.35, 1.06], [1.57, 9.7, 4.69], [6.81, 11.14, 10.24], [6.01, 7.43, 6.13], [7.01, 5.48, 4.07], [0.15, 3.72, 10.28], [2.02, 4.03, 8.58], [11.21, 8.95, 0.9], [0.11, 5.41, 6.83], [8.86, 7.9, 2.47], [5.28, 0.04, 0.83], [9.26, 5.7, 8.18], [11.35, 6.21, 1.41], [7.33, 4.14, 1.74], [6.05, 8.29, 10.3], [10.73, 10.26, 10.19], [8.2, 9.99, 8.28], [9.99, 5.9, 3.89], [1.45, 6.97, 5.23], [4.65, 1.51, 10.1], [7.12, 3.27, 6.78], [3.92, 3.07, 7.1], [0.37, 0.85, 8.71], [3.42, 1.96, 2.45], [11.26, 11.26, 5.76], [9.28, 0.84, 3.39], [3.69, 8.1, 4.32], [9.12, 10.56, 0.91], [0.41, 6.1, 9.3], [7.04, 9.87, 5.55], [3.47, 7.95, 9.14], [0.86, 1.22, 2.79], [4.8, 10.58, 4.39], [4.86, 10.41, 7.05], [6.05, 0.98, 5.65], [4.29, 9.47, 2.06], [10.29, 3.0, 4.86], [1.85, 7.57, 0.31], [3.83, 9.64, 10.96], [2.34, 5.16, 10.93], [2.28, 0.66, 5.94], [1.32, 8.04, 2.76], [10.85, 1.29, 11.19], [2.94, 5.67, 6.84], [7.01, 1.01, 8.02], [4.58, 4.96, 8.88], [9.14, 0.79, 9.39], [1.71, 4.22, 5.08], [4.3, 6.95, 0.08], [8.66, 1.25, 5.93], [1.72, 9.83, 7.28], [6.77, 2.13, 11.28], [9.01, 8.24, 10.95], [10.46, 3.4, 1.21], [10.77, 8.42, 4.37], [3.09, 5.62, 1.99], [5.32, 3.64, 3.44]], "Si": [[7.23, 1.71, 6.55], [1.02, 8.22, 4.32], [2.89, 6.31, 0.57], [6.88, 4.07, 3.29], [5.68, 10.79, 5.77], [3.92, 10.53, 0.89], [7.81, 11.35, 8.96], [0.07, 2.75, 0.17], [9.91, 9.49, 0.02], [3.49, 4.41, 7.87], [6.88, 8.26, 5.09], [4.46, 8.17, 10.38], [1.52, 5.51, 5.99], [1.36, 10.74, 5.98], [1.26, 4.78, 9.8], [2.1, 1.37, 1.82], [9.11, 1.97, 4.49], [10.69, 0.46, 9.78], [5.86, 0.87, 10.93], [9.51, 7.42, 3.84], [0.62, 7.62, 1.36], [4.62, 9.15, 3.61], [10.74, 6.3, 8.02]], "Sr": [[0.33, 4.26, 3.09], [10.98, 10.73, 2.95], [9.07, 5.76, 1.19], [3.89, 2.11, 4.78], [8.66, 1.72, 1.24], [7.09, 9.12, 1.05], [7.81, 7.73, 8.84], [0.4, 2.22, 6.57], [3.74, 8.24, 6.84], [8.67, 4.92, 5.78], [9.63, 9.74, 6.43], [6.17, 3.28, 8.98], [1.12, 8.64, 9.35], [4.54, 5.85, 4.2]]}}, "density": {"method": "The volume that VASP's r²SCAN+rVV10 gave after the learned potential's quench.", "known_error": "It was 4% from the measured density (root mean square) in 45 oxide glasses and dense films.", "g_per_cm3": 3.5}, "thermal_conductivity": {"method": "Calculated by the harmonic theory of Allen and Feldman, in r²SCAN+rVV10 without spin, by our plane-wave PAW DFT code. That relaxed the cell's atoms again at its volume, to 0.003 eV/Å, and found its force constants by perturbation theory, at 500 eV and Γ. They were interpolated to 4×4×4 wavevectors, with the long-ranged forces of the Born charges. A mode's diffusivity sums its couplings to the others by the heat flux, and we gave that sum's delta function a Gaussian's standard deviation of 1.2 meV, which is four spacings of the lower half of the modes. The modes have Bose–Einstein statistics, and the structure is frozen at every temperature. Anharmonicity, the long free paths of sound waves, any electrons' heat and a film's interfaces are left out.", "known_error": "It usually reads low, and it failed its check on films. For about 55 bulk oxide glasses at room temperature, it gave a median 0.8 of the measured value, and 0.65 to 1.1 for eight in ten. About a quarter of those were measured as diffusivities, which we multiplied by our own heat capacities. For 19 oxide and nitride films the median was 0.8 too, but that range was 0.5 to 1.6, and it predicted the changes between one laboratory's films no better than assuming none. In–Zn and In–Ga–Zn oxides read 0.45 to 0.75, and no oxide of Hf or Zr could be checked. Other temperatures are nearly unchecked, and the cold values can be much lower still, as Si₃N₄'s was at 100 K.", "cautions": ["Some of these results are doubtful; see the notes after them."], "at_300_k_w_per_m_k": 0.613, "along_x_y_and_z_at_300_k_w_per_m_k": [0.61, 0.584, 0.643], "by_temperature_w_per_m_k": {"100 K": 0.369, "150 K": 0.465, "200 K": 0.53, "250 K": 0.577, "300 K": 0.613, "400 K": 0.663, "500 K": 0.695, "600 K": 0.716}, "notes_on_the_results": {"cautions": ["In this cell, some interpolated modes away from Γ are imaginary, and are left out."]}}, "dielectric_response": {"method": "Perturbation theory in r²SCAN+rVV10 by our DFT code, on a shifted 2×2×2 mesh, with the ions' part from the harmonic modes at Γ. One soft mode can dominate that part in a cell.", "known_error": "These weren't themselves checked against measurements. In 356 oxide cells both constants were a median 2% above those of a method in VASP, whose static constant erred by about 25% against measured oxides. That one was 1.6 to 1.8 times too high for five of nine films with much La or Zr, and only 0.4 to 0.6 of the four highest measured constants, those of Nb₂O₅, SrTa₂O₆, LaLuO₃ and a bismuth borate.", "electronic_dielectric_constant": 2.64, "static_dielectric_constant": 10.6, "mean_born_charges_e": {"Ba": 2.59, "O": -1.77, "Si": 3.08, "Sr": 2.43}}, "run_times": ["r²SCAN+rVV10 relaxation, perturbation theory with a field and Allen–Feldman sums in our DFT code (101 atoms): 542 s on 16 vCPUs (AMD EPYC)."]}